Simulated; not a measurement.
{"material": "amorphous Hf₆₂Sr₃₈ oxynitride with 20% N", "nominal_atomic_percent": {"Hf": 25.07, "N": 11.91, "O": 47.65, "Sr": 15.37}, "how_its_cells_were_made": "The learned potential PET-MAD-S 1.6 cooled 6 melts of about 100 atoms (starting temperature 4400 to 4500 K) at 98 to 99 K/ps, with its pressure corrected to DFT's, to 45% of their starting temperature, and then to 300 K in a few ps. VASP, in r²SCAN+rVV10 without spin, then relaxed each glass's atoms and volume at 0 K. Springs kept the hot anions from pairing. So fast a quench leaves more disorder than a real glass has, and the composition may really crystallise or unmix.", "cell": "Number 4 of 6. One cell's values scatter about the glass's.", "atoms_in_the_cell": {"Hf": 26, "N": 12, "O": 50, "Sr": 16}, "structure": {"method": "A learned potential's quench, last relaxed in r²SCAN+rVV10 by our DFT code.", "cubic_cell_side_angstrom": 11.57, "positions_angstrom": {"Hf": [[8.38, 9.8, 9.08], [9.77, 8.56, 5.51], [6.91, 10.88, 6.44], [1.61, 8.82, 3.2], [10.3, 8.6, 2.34], [2.33, 1.23, 10.84], [2.58, 5.25, 7.34], [3.28, 3.19, 2.6], [5.82, 4.87, 7.36], [7.56, 10.37, 0.52], [3.08, 2.32, 8.08], [2.68, 7.6, 9.36], [7.39, 7.16, 0.68], [10.94, 3.16, 2.87], [8.2, 0.4, 3.32], [1.1, 8.09, 6.34], [10.96, 11.31, 4.61], [7.18, 8.85, 3.41], [8.2, 4.64, 9.34], [5.23, 0.89, 1.71], [5.97, 7.56, 9.5], [0.81, 5.74, 3.93], [1.65, 0.29, 2.13], [0.25, 3.66, 9.16], [10.03, 5.33, 0.86], [6.78, 7.75, 6.52]], "N": [[0.16, 10.0, 2.17], [3.24, 1.24, 1.09], [11.56, 4.98, 2.18], [8.31, 8.78, 1.64], [2.11, 3.04, 9.87], [9.18, 10.01, 4.03], [1.89, 6.27, 5.8], [4.08, 3.76, 7.0], [7.25, 6.44, 8.1], [7.36, 8.67, 10.58], [1.88, 8.81, 8.03], [11.28, 7.69, 3.97]], "O": [[5.76, 2.37, 0.52], [2.42, 0.82, 7.01], [2.33, 9.0, 5.01], [6.56, 10.66, 2.71], [10.7, 7.35, 0.74], [4.33, 8.66, 9.89], [11.11, 4.7, 10.79], [10.73, 7.27, 6.77], [6.76, 1.72, 2.99], [1.44, 5.92, 8.98], [1.34, 3.63, 7.38], [9.5, 3.36, 1.47], [8.56, 5.86, 10.86], [10.28, 9.41, 9.27], [2.16, 6.99, 2.72], [6.15, 9.35, 5.18], [5.22, 0.22, 6.6], [8.62, 0.25, 1.38], [2.0, 11.11, 9.89], [10.06, 1.29, 3.52], [1.16, 2.25, 2.72], [11.04, 4.13, 4.65], [5.96, 7.67, 2.29], [5.48, 6.37, 5.94], [8.47, 2.79, 9.86], [4.14, 6.22, 8.56], [0.66, 0.65, 0.39], [3.31, 4.47, 1.15], [7.75, 11.56, 8.12], [8.11, 7.42, 4.92], [8.33, 5.88, 1.9], [2.31, 4.31, 3.94], [6.12, 9.09, 7.94], [2.94, 10.14, 2.39], [2.02, 8.0, 11.17], [10.92, 0.95, 6.13], [4.03, 1.35, 3.53], [9.92, 4.59, 8.21], [7.76, 0.72, 5.36], [1.3, 0.05, 4.18], [5.0, 3.96, 3.34], [6.25, 4.06, 9.18], [8.47, 11.2, 10.51], [11.08, 1.86, 9.08], [11.34, 9.8, 5.97], [7.31, 3.83, 6.53], [5.67, 11.04, 0.27], [8.45, 9.24, 6.93], [4.13, 1.32, 9.48], [5.73, 6.48, 11.22]], "Sr": [[3.92, 10.6, 8.46], [3.63, 10.99, 4.93], [0.39, 11.2, 7.99], [9.3, 5.27, 5.97], [9.93, 1.53, 11.32], [4.2, 6.13, 3.92], [1.31, 2.34, 5.35], [7.0, 3.82, 1.95], [9.12, 1.96, 7.39], [4.21, 8.86, 0.72], [1.54, 5.81, 0.48], [6.52, 1.39, 9.95], [4.45, 4.15, 10.75], [5.71, 2.35, 5.13], [0.36, 9.77, 11.14], [10.65, 6.95, 9.23]]}}, "density": {"method": "The volume that VASP's r²SCAN+rVV10 gave after the learned potential's quench.", "known_error": "It was 4% from the measured density (root mean square) in 45 oxide glasses and dense films.", "g_per_cm3": 7.52}, "thermal_conductivity": {"method": "Calculated by the harmonic theory of Allen and Feldman, in r²SCAN+rVV10 without spin, by our plane-wave PAW DFT code. That relaxed the cell's atoms again at its volume, to 0.003 eV/Å, and found its force constants by perturbation theory, at 500 eV and Γ. They were interpolated to 4×4×4 wavevectors, with the long-ranged forces of the Born charges. A mode's diffusivity sums its couplings to the others by the heat flux, and we gave that sum's delta function a Gaussian's standard deviation of 0.91 meV, which is four spacings of the lower half of the modes. The modes have Bose–Einstein statistics, and the structure is frozen at every temperature. Anharmonicity, the long free paths of sound waves, any electrons' heat and a film's interfaces are left out.", "known_error": "It usually reads low, and it failed its check on films. For about 55 bulk oxide glasses at room temperature, it gave a median 0.8 of the measured value, and 0.65 to 1.1 for eight in ten. About a quarter of those were measured as diffusivities, which we multiplied by our own heat capacities. For 19 oxide and nitride films the median was 0.8 too, but that range was 0.5 to 1.6, and it predicted the changes between one laboratory's films no better than assuming none. In–Zn and In–Ga–Zn oxides read 0.45 to 0.75, and no oxide of Hf or Zr could be checked. Other temperatures are nearly unchecked, and the cold values can be much lower still, as Si₃N₄'s was at 100 K.", "at_300_k_w_per_m_k": 0.673, "along_x_y_and_z_at_300_k_w_per_m_k": [0.617, 0.693, 0.708], "by_temperature_w_per_m_k": {"100 K": 0.384, "150 K": 0.496, "200 K": 0.577, "250 K": 0.633, "300 K": 0.673, "400 K": 0.721, "500 K": 0.747, "600 K": 0.763}}, "dielectric_response": {"method": "Perturbation theory in r²SCAN+rVV10 by our DFT code, on a shifted 2×2×2 mesh, with the ions' part from the harmonic modes at Γ. One soft mode can dominate that part in a cell.", "known_error": "These weren't themselves checked against measurements. In 356 oxide cells both constants were a median 2% above those of a method in VASP, whose static constant erred by about 25% against measured oxides. That one was 1.6 to 1.8 times too high for five of nine films with much La or Zr, and only 0.4 to 0.6 of the four highest measured constants, those of Nb₂O₅, SrTa₂O₆, LaLuO₃ and a bismuth borate.", "electronic_dielectric_constant": 4.19, "static_dielectric_constant": 16.7, "mean_born_charges_e": {"Hf": 4.39, "N": -3.01, "O": -2.39, "Sr": 2.6}}, "run_times": ["r²SCAN+rVV10 relaxation, perturbation theory with a field and Allen–Feldman sums in our DFT code (104 atoms): 1,030 s on 16 vCPUs (AMD EPYC)."]}